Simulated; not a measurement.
{"material": "ZrMo₂ on Ge(001)", "family": "metallic compounds on silicon and germanium", "design": {"semiconductor": "Ge", "face": "(001)", "contact": "ZrMo2"}, "name": "ZrMo₂ on Ge(001)", "semiconductor": "Ge", "semiconductor_face": "(001)", "contact": "ZrMo2", "contact_structure": "relaxed from COD 1522745", "contact_space_group": "Fd-3m", "spin": "none, so any magnetic order is left out", "terminating_element": null, "segregated_element": null, "method": "Periodic cells of alternating semiconductor and contact, each with two interfaces and its own orientation of the contact, which takes the strain. The learned potential PET-MAD chose each cell's endings and arrangement. Our DFT code then relaxed all but the semiconductor's middle in r²SCAN (PAW, 480 eV). A barrier joins r²SCAN's Fermi level to the bulk's HSE06 band edges through the electrostatic potential in that middle, with spin–orbit coupling in the valence edge. It and the interface energy are means of the cell's two interfaces. The interface energy is against the bulk semiconductor and the strained contact, whose strain energy is the learned potential's, at the chemical potentials given, which are in the middle of any range that is left free, and against the pure element for any added atoms. That with no reservoir has each cell at the potentials that favour it least, of those that the two crystals allow. A relaxation has settled once its forces are under 0.12 eV/Å and the next step promises under 0.03 eV, or once they are under 0.35 eV/Å and two steps have gained under 0.03 eV.", "check_against_measurements": {"summary": "This method failed its comparison with measurements on such contacts. Against published barriers of 12 compound contacts on Si and Ge, half of them sputtered nitrides and most with one reading, it was 0.30 eV off (root mean square). The difference between two contacts was 0.36 eV off, which is worse than the 0.26 eV of predicting none, and had the right sign in only 7 of 18 pairs that differ by 0.2 eV or more. Three of the nitrides, including the worst miss, had an amorphous layer at the interface, which the calculation lacks, but it fails without them too. SiGe and interface energies are unchecked. So these values are this method's, and aren't known to be a real contact's.", "properties": {}}, "known_limit": "In the comparison with measurements, six of the seven contacts on Ge whose electron barriers were calculated under 0.35 eV measure 0.49 to 0.60 eV. So a low calculated electron barrier on Ge, or a high one for holes, is probably not a real contact's.", "notes": ["every interface is clean and at 0 K; the search lets the outer 3 to 4 Å of each crystal mix, which for a reactive metal can take up most or all of the contact, as that may be only 11 Å thick", "the search is short and can miss the lowest arrangement, and the barriers have no image lowering or band bending", "the k-mesh is shifted to leave out the zone's centre, so states at a band's very edge aren't sampled; a negative barrier means that the Fermi level lies in the band, and its size is rough", "VASP supplied the band edges' small steps from the k-mesh to the true extrema, and the spin–orbit shift"], "caution": "Some of these results are doubtful; see the notes after them.", "electron_barrier_eV": 0.49, "hole_barrier_eV": 0.16, "hse06_band_gap_eV": 0.65, "interface_energy_J_per_m2": 0.0, "interface_energy_with_no_reservoir_J_per_m2": 0.17, "values_are": "means over the cells", "cells_without_a_result": 0, "barrier_standard_error_eV": 0.18, "barrier_standard_error_is": "from the difference between a cell's two interfaces", "chemical_potentials_against_the_elements_eV": {"Ge": 0.0, "Zr": -0.2, "Mo": -0.1}, "cells": [{"contact_face": "(311)", "contact_strains_percent": [5.7, -4.4], "area_angstrom2": 48.3, "formula": "Ge46Mo23Zr16", "electron_barrier_eV": 0.52, "hole_barrier_eV": 0.13, "interface_energy_J_per_m2": -0.14, "depth_of_the_deepest_atom_whose_bonding_differs_from_the_bulks_angstrom": 4.4, "k_mesh": [6, 4, 1], "largest_force_eV_per_angstrom": 0.107, "relaxation_settled": true, "thickest_mixed_layer_angstrom": 2.1, "contact_atoms": 39, "contact_atoms_over_3.6_angstrom_from_the_semiconductors": 21, "structure_from_the_learned_potential": {"lattice_angstrom": [[4.013, 4.013, 0.0], [-8.027, 4.013, 0.0], [-0.314, 2.047, 35.727]], "species": ["Zr", "Mo", "Mo", "Mo", "Zr", "Mo", "Zr", "Mo", "Mo", "Mo", "Zr", "Ge", "Ge", "Ge", "Ge", "Zr", "Ge", "Zr", "Ge", "Ge", "Ge", "Ge", "Ge", "Ge", "Ge", "Ge", "Ge", "Ge", "Ge", "Ge", "Ge", "Ge", "Ge", "Ge", "Ge", "Ge", "Ge", "Ge", "Ge", "Ge", "Ge", "Ge", "Ge", "Ge", "Ge", "Ge", "Ge", "Ge", "Ge", "Ge", "Ge", "Ge", "Ge", "Ge", "Ge", "Zr", "Zr", "Ge", "Ge", "Ge", "Ge", "Zr", "Mo", "Mo", "Mo", "Zr", "Mo", "Zr", "Mo", "Mo", "Mo", "Zr", "Mo", "Zr", "Mo", "Mo", "Mo", "Zr", "Mo", "Zr", "Mo", "Mo", "Mo", "Zr", "Mo"], "cartesian_positions_angstrom": [[0.347, 1.632, -15.406], [-4.754, 4.727, -15.121], [-2.735, 6.734, -15.101], [1.258, 4.731, -15.081], [-1.84, 3.825, -14.838], [2.904, 3.09, -14.042], [-4.322, 2.322, -13.058], [-3.474, 5.621, -12.813], [0.498, 3.366, -12.772], [-1.502, 1.304, -12.698], [-6.524, 4.578, -12.645], [-1.936, 3.815, -12.085], [2.786, 2.986, -11.319], [-1.967, 6.592, -10.717], [0.139, 1.868, -10.642], [-3.912, 4.505, -10.115], [-2.125, 2.276, -9.751], [-0.152, 4.567, -10.038], [-6.388, 4.651, -8.921], [2.086, 3.354, -8.742], [-2.009, 4.197, -8.068], [3.973, 3.972, -7.22], [-4.242, 4.006, -7.137], [0.18, 3.99, -7.038], [-4.006, 6.012, -5.704], [-0.017, 1.941, -5.7], [0.011, 6.03, -5.672], [-2.007, 2.007, -4.257], [-2.007, 6.02, -4.257], [-6.02, 6.02, -4.257], [-2.007, 4.013, -2.838], [-6.02, 4.013, -2.838], [2.007, 4.013, -2.838], [0.0, 0.0, -1.419], [0.0, 4.013, -1.419], [-4.013, 4.013, -1.419], [0.0, 2.007, 0.0], [0.0, 6.02, 0.0], [-4.013, 6.02, 0.0], [-2.007, 6.02, 1.419], [2.007, 2.007, 1.419], [-2.007, 2.007, 1.419], [-6.02, 4.013, 2.838], [2.007, 4.013, 2.838], [-2.007, 4.013, 2.838], [0.0, 4.013, 4.257], [-4.013, 4.013, 4.257], [-8.027, 4.013, 4.257], [0.021, 6.051, 5.724], [-4.026, 6.012, 5.685], [-0.087, 1.982, 5.706], [-1.966, 6.9, 6.983], [-6.058, 5.395, 6.962], [-2.058, 1.621, 7.254], [-1.821, 3.89, 8.41], [0.909, 3.241, 8.796], [-3.908, 5.684, 8.766], [-0.34, 0.393, 9.348], [-5.545, 3.019, 9.492], [-2.754, 2.098, 10.037], [-5.834, 5.543, 10.722], [-1.148, 4.69, 11.131], [1.806, 3.95, 11.435], [-0.215, 1.955, 11.48], [-4.168, 3.862, 11.491], [-3.314, 7.043, 11.785], [-2.563, 2.252, 12.694], [-5.828, 5.547, 13.507], [-4.938, 2.63, 13.735], [-2.916, 4.646, 13.751], [-0.921, 0.637, 13.766], [-0.015, 3.736, 14.06], [-3.282, 7.012, 14.899], [-2.548, 2.256, 15.772], [2.378, 3.354, 16.049], [0.373, 1.346, 16.057], [-1.636, 5.359, 16.042], [-4.739, 4.451, 16.349], [0.014, 3.71, 17.196], [-3.259, 6.979, 18.039], [-2.356, 4.066, 18.341], [-0.351, 6.076, 18.338], [1.666, 2.05, 18.348], [-1.447, 1.153, 18.61], [-4.699, 4.41, 19.508]]}, "structure_relaxed_in_r2scan": {"lattice_angstrom": [[4.013, 4.013, 0.0], [-8.027, 4.013, 0.0], [-0.377, 2.093, 35.706]], "species": ["Zr", "Mo", "Mo", "Mo", "Zr", "Mo", "Zr", "Mo", "Mo", "Mo", "Zr", "Ge", "Ge", "Ge", "Ge", "Zr", "Ge", "Zr", "Ge", "Ge", "Ge", "Ge", "Ge", "Ge", "Ge", "Ge", "Ge", "Ge", "Ge", "Ge", "Ge", "Ge", "Ge", "Ge", "Ge", "Ge", "Ge", "Ge", "Ge", "Ge", "Ge", "Ge", "Ge", "Ge", "Ge", "Ge", "Ge", "Ge", "Ge", "Ge", "Ge", "Ge", "Ge", "Ge", "Ge", "Zr", "Zr", "Ge", "Ge", "Ge", "Ge", "Zr", "Mo", "Mo", "Mo", "Zr", "Mo", "Zr", "Mo", "Mo", "Mo", "Zr", "Mo", "Zr", "Mo", "Mo", "Mo", "Zr", "Mo", "Zr", "Mo", "Mo", "Mo", "Zr", "Mo"], "cartesian_positions_angstrom": [[0.403, 1.608, -15.398], [-4.706, 4.687, -15.119], [-2.652, 6.713, -15.114], [1.316, 4.691, -15.085], [-1.761, 3.795, -14.86], [2.947, 3.069, -14.044], [-4.261, 2.276, -13.107], [-3.414, 5.553, -12.877], [0.563, 3.329, -12.718], [-1.446, 1.272, -12.712], [-6.506, 4.547, -12.634], [-1.876, 3.769, -12.097], [2.884, 2.923, -11.362], [-1.928, 6.516, -10.783], [0.157, 1.842, -10.6], [-3.935, 4.365, -10.15], [-2.113, 2.24, -9.763], [-0.143, 4.56, -9.997], [-6.34, 4.743, -8.86], [2.027, 3.408, -8.651], [-2.049, 4.279, -8.082], [3.969, 4.011, -7.21], [-4.253, 4.035, -7.114], [0.145, 4.007, -7.01], [-4.002, 6.046, -5.702], [-0.034, 1.957, -5.684], [0.004, 6.049, -5.666], [-2.007, 2.007, -4.257], [-2.007, 6.02, -4.257], [-6.02, 6.02, -4.257], [-2.007, 4.013, -2.838], [-6.02, 4.013, -2.838], [2.007, 4.013, -2.838], [0.0, 0.0, -1.419], [0.0, 4.013, -1.419], [-4.013, 4.013, -1.419], [0.0, 2.007, 0.0], [0.0, 6.02, 0.0], [-4.013, 6.02, 0.0], [-2.007, 6.02, 1.419], [2.007, 2.007, 1.419], [-2.007, 2.007, 1.419], [-6.02, 4.013, 2.838], [2.007, 4.013, 2.838], [-2.007, 4.013, 2.838], [0.0, 4.013, 4.257], [-4.013, 4.013, 4.257], [-8.027, 4.013, 4.257], [0.028, 6.055, 5.708], [-4.043, 6.007, 5.66], [-0.097, 1.981, 5.718], [-1.973, 6.837, 6.96], [-6.039, 5.346, 6.973], [-2.082, 1.576, 7.24], [-1.716, 3.9, 8.348], [0.978, 3.252, 8.763], [-3.844, 5.607, 8.733], [-0.342, 0.318, 9.385], [-5.553, 2.993, 9.482], [-2.701, 2.171, 10.021], [-5.801, 5.605, 10.702], [-1.14, 4.713, 11.142], [1.81, 4.004, 11.441], [-0.202, 1.954, 11.427], [-4.216, 3.865, 11.489], [-3.314, 7.04, 11.771], [-2.567, 2.275, 12.684], [-5.836, 5.567, 13.488], [-4.954, 2.623, 13.734], [-2.924, 4.656, 13.72], [-0.911, 0.647, 13.748], [-0.006, 3.736, 14.031], [-3.285, 7.017, 14.877], [-2.544, 2.258, 15.753], [2.378, 3.361, 16.026], [0.38, 1.359, 16.034], [-1.631, 5.361, 16.026], [-4.732, 4.457, 16.314], [0.014, 3.716, 17.168], [-3.255, 6.987, 18.019], [-2.347, 4.089, 18.308], [-0.345, 6.078, 18.316], [1.662, 2.066, 18.306], [-1.449, 1.159, 18.59], [-4.694, 4.419, 19.465]]}}, {"contact_face": "(111)", "contact_strains_percent": [5.7, 1.7], "area_angstrom2": 80.5, "formula": "Ge72Mo39Zr28", "electron_barrier_eV": 0.47, "hole_barrier_eV": 0.19, "interface_energy_J_per_m2": 0.15, "rough_electron_barriers_at_the_semiconductors_upper_and_lower_faces_from_the_field_in_its_middle_eV": [0.11, 0.82], "depth_of_the_deepest_atom_whose_bonding_differs_from_the_bulks_angstrom": 5.7, "k_mesh": [6, 2, 1], "largest_force_eV_per_angstrom": 0.109, "relaxation_settled": true, "thickest_mixed_layer_angstrom": 2.1, "contact_atoms": 67, "contact_atoms_over_3.6_angstrom_from_the_semiconductors": 45, "structure_from_the_learned_potential": {"lattice_angstrom": [[4.013, 4.013, 0.0], [-12.04, 8.027, 0.0], [2.729, 0.524, 35.276]], "species": ["Mo", "Mo", "Mo", "Mo", "Mo", "Mo", "Mo", "Mo", "Mo", "Zr", "Zr", "Zr", "Mo", "Mo", "Mo", "Zr", "Zr", "Zr", "Ge", "Ge", "Ge", "Ge", "Ge", "Ge", "Ge", "Zr", "Zr", "Ge", "Ge", "Ge", "Ge", "Ge", "Ge", "Ge", "Ge", "Ge", "Ge", "Ge", "Ge", "Ge", "Ge", "Ge", "Ge", "Ge", "Ge", "Ge", "Ge", "Ge", "Ge", "Ge", "Ge", "Ge", "Ge", "Ge", "Ge", "Ge", "Ge", "Ge", "Ge", "Ge", "Ge", "Ge", "Ge", "Ge", "Ge", "Ge", "Ge", "Ge", "Ge", "Ge", "Ge", "Ge", "Ge", "Ge", "Ge", "Ge", "Ge", "Ge", "Ge", "Ge", "Ge", "Ge", "Ge", "Ge", "Zr", "Ge", "Zr", "Ge", "Ge", "Ge", "Ge", "Ge", "Ge", "Ge", "Zr", "Zr", "Zr", "Mo", "Mo", "Mo", "Zr", "Zr", "Zr", "Mo", "Mo", "Mo", "Mo", "Mo", "Mo", "Mo", "Mo", "Mo", "Zr", "Zr", "Zr", "Mo", "Mo", "Mo", "Zr", "Zr", "Zr", "Mo", "Mo", "Mo", "Mo", "Mo", "Mo", "Mo", "Mo", "Mo", "Zr", "Zr", "Zr", "Mo", "Mo", "Mo", "Zr", "Zr", "Zr"], "cartesian_positions_angstrom": [[-6.414, 7.097, -13.379], [-4.422, 9.086, -13.378], [-7.106, 9.758, -13.353], [2.281, 2.402, -13.272], [-5.712, 4.434, -13.3], [0.282, 0.398, -13.265], [-0.337, 3.084, -13.233], [-1.004, 5.812, -13.259], [-3.008, 3.766, -13.245], [-3.712, 6.422, -11.801], [-9.091, 7.674, -11.794], [1.631, 5.135, -11.621], [-6.897, 5.516, -11.31], [-1.414, 4.31, -11.212], [3.752, 2.877, -11.167], [-6.029, 8.614, -10.762], [0.759, 1.952, -10.594], [-4.582, 3.46, -10.538], [-3.474, 7.879, -9.457], [-10.535, 7.112, -9.399], [-5.335, 6.067, -9.377], [-2.583, 5.444, -9.22], [-8.608, 9.062, -9.407], [-1.814, 2.73, -9.198], [2.562, 4.033, -9.102], [-7.976, 6.405, -8.592], [-0.001, 5.188, -8.437], [0.474, 2.622, -7.873], [-5.995, 8.334, -7.894], [-4.618, 3.916, -7.297], [4.27, 3.836, -7.094], [-3.185, 7.976, -6.918], [-9.125, 8.228, -6.968], [0.004, 1.825, -5.619], [-8.002, 6.047, -5.712], [-8.041, 9.943, -5.628], [-0.026, 5.852, -5.747], [-4.012, 5.898, -5.758], [-6.02, 10.033, -4.257], [-2.007, 6.02, -4.257], [-6.02, 6.02, -4.257], [2.007, 2.007, -4.257], [-2.007, 2.007, -4.257], [-10.033, 8.027, -2.838], [-2.007, 8.027, -2.838], [-6.02, 8.027, -2.838], [2.007, 4.013, -2.838], [-2.007, 4.013, -2.838], [-4.013, 8.027, -1.419], [0.0, 4.013, -1.419], [-4.013, 4.013, -1.419], [-8.027, 8.027, -1.419], [4.013, 4.013, -1.419], [-8.027, 6.02, 0.0], [0.0, 6.02, 0.0], [-4.013, 6.02, 0.0], [-8.027, 10.033, 0.0], [0.0, 2.007, 0.0], [-2.007, 6.02, 1.419], [2.007, 2.007, 1.419], [-2.007, 2.007, 1.419], [-6.02, 6.02, 1.419], [-6.02, 10.033, 1.419], [-2.007, 8.027, 2.838], [2.007, 4.013, 2.838], [-2.007, 4.013, 2.838], [-6.02, 8.027, 2.838], [-10.033, 8.027, 2.838], [0.0, 4.013, 4.257], [-8.027, 8.027, 4.257], [4.013, 4.013, 4.257], [-4.013, 4.013, 4.257], [-4.013, 8.027, 4.257], [-0.145, 5.933, 5.753], [-8.195, 10.041, 5.656], [0.069, 2.02, 5.787], [-3.923, 6.06, 5.679], [-8.106, 6.015, 5.644], [-2.392, 6.639, 7.653], [-2.69, 5.018, 9.602], [-6.21, 10.405, 6.942], [-2.01, 1.859, 7.084], [-6.04, 5.987, 6.97], [-9.977, 9.934, 7.39], [-0.037, 7.976, 7.5], [-6.21, 8.188, 8.116], [-8.351, 6.368, 8.855], [2.496, 3.936, 8.878], [-8.945, 8.994, 9.554], [-7.107, 10.914, 9.569], [-2.368, 2.474, 9.513], [-0.241, 4.115, 9.441], [-3.827, 7.741, 9.494], [-5.683, 5.375, 9.558], [0.34, 1.535, 10.766], [-6.326, 8.242, 10.916], [-0.856, 6.91, 10.8], [1.381, 4.634, 11.351], [-9.447, 7.342, 11.417], [-4.053, 6.082, 11.486], [-8.607, 10.482, 11.939], [-7.232, 5.161, 11.933], [-1.771, 3.828, 12.018], [-10.568, 8.493, 13.471], [-1.162, 1.137, 13.468], [0.831, 3.135, 13.473], [-7.892, 7.827, 13.522], [-5.894, 9.822, 13.522], [-5.203, 7.147, 13.532], [0.199, 5.816, 13.487], [-2.472, 6.491, 13.499], [-4.506, 4.457, 13.51], [-8.559, 10.507, 15.115], [-7.202, 5.141, 15.114], [-1.831, 3.807, 15.13], [-6.322, 8.267, 15.606], [-0.944, 6.933, 15.598], [0.372, 1.59, 15.598], [-9.459, 7.394, 16.144], [-4.079, 6.04, 16.14], [1.271, 4.71, 16.158], [-6.781, 6.718, 17.722], [-1.404, 5.374, 17.739], [-0.09, 0.036, 17.757], [-4.769, 8.726, 17.724], [-3.406, 3.366, 17.739], [-10.117, 10.069, 17.759], [-7.452, 9.402, 17.731], [-6.09, 4.035, 17.728], [-0.739, 2.703, 17.763], [-9.469, 7.399, 19.326], [-4.093, 6.048, 19.301], [1.269, 4.714, 19.358], [-7.241, 5.169, 19.834], [-1.855, 3.834, 19.908], [-8.57, 10.518, 19.908], [-6.361, 8.29, 20.327], [-0.973, 6.948, 20.337], [0.361, 1.607, 20.414]]}, "structure_relaxed_in_r2scan": {"lattice_angstrom": [[4.013, 4.013, 0.0], [-12.04, 8.027, 0.0], [2.74, 0.576, 35.235]], "species": ["Mo", "Mo", "Mo", "Mo", "Mo", "Mo", "Mo", "Mo", "Mo", "Zr", "Zr", "Zr", "Mo", "Mo", "Mo", "Zr", "Zr", "Zr", "Ge", "Ge", "Ge", "Ge", "Ge", "Ge", "Ge", "Zr", "Zr", "Ge", "Ge", "Ge", "Ge", "Ge", "Ge", "Ge", "Ge", "Ge", "Ge", "Ge", "Ge", "Ge", "Ge", "Ge", "Ge", "Ge", "Ge", "Ge", "Ge", "Ge", "Ge", "Ge", "Ge", "Ge", "Ge", "Ge", "Ge", "Ge", "Ge", "Ge", "Ge", "Ge", "Ge", "Ge", "Ge", "Ge", "Ge", "Ge", "Ge", "Ge", "Ge", "Ge", "Ge", "Ge", "Ge", "Ge", "Ge", "Ge", "Ge", "Ge", "Ge", "Ge", "Ge", "Ge", "Ge", "Ge", "Zr", "Ge", "Zr", "Ge", "Ge", "Ge", "Ge", "Ge", "Ge", "Ge", "Zr", "Zr", "Zr", "Mo", "Mo", "Mo", "Zr", "Zr", "Zr", "Mo", "Mo", "Mo", "Mo", "Mo", "Mo", "Mo", "Mo", "Mo", "Zr", "Zr", "Zr", "Mo", "Mo", "Mo", "Zr", "Zr", "Zr", "Mo", "Mo", "Mo", "Mo", "Mo", "Mo", "Mo", "Mo", "Mo", "Zr", "Zr", "Zr", "Mo", "Mo", "Mo", "Zr", "Zr", "Zr"], "cartesian_positions_angstrom": [[-6.437, 7.019, -13.367], [-4.435, 9.032, -13.358], [-7.136, 9.702, -13.357], [2.248, 2.361, -13.278], [-5.726, 4.344, -13.339], [0.252, 0.357, -13.278], [-0.368, 3.063, -13.269], [-1.018, 5.748, -13.277], [-3.029, 3.709, -13.28], [-3.732, 6.349, -11.806], [-9.151, 7.629, -11.784], [1.626, 5.105, -11.667], [-6.904, 5.424, -11.306], [-1.427, 4.234, -11.201], [3.726, 2.816, -11.186], [-6.055, 8.543, -10.842], [0.729, 1.961, -10.627], [-4.571, 3.357, -10.618], [-3.562, 7.817, -9.421], [-10.558, 6.971, -9.351], [-5.396, 6.027, -9.368], [-2.58, 5.368, -9.226], [-8.605, 8.987, -9.357], [-1.802, 2.638, -9.176], [2.556, 4.016, -9.109], [-8.005, 6.337, -8.568], [-0.02, 5.104, -8.421], [0.497, 2.515, -7.868], [-6.032, 8.323, -7.955], [-4.57, 3.937, -7.312], [4.299, 3.83, -7.078], [-3.126, 7.976, -6.919], [-9.146, 8.204, -6.891], [0.001, 1.77, -5.592], [-8.02, 6.058, -5.707], [-8.035, 9.93, -5.613], [-0.011, 5.837, -5.744], [-4.004, 5.916, -5.757], [-6.02, 10.033, -4.257], [-2.007, 6.02, -4.257], [-6.02, 6.02, -4.257], [2.007, 2.007, -4.257], [-2.007, 2.007, -4.257], [-10.033, 8.027, -2.838], [-2.007, 8.027, -2.838], [-6.02, 8.027, -2.838], [2.007, 4.013, -2.838], [-2.007, 4.013, -2.838], [-4.013, 8.027, -1.419], [0.0, 4.013, -1.419], [-4.013, 4.013, -1.419], [-8.027, 8.027, -1.419], [4.013, 4.013, -1.419], [-8.027, 6.02, 0.0], [0.0, 6.02, 0.0], [-4.013, 6.02, 0.0], [-8.027, 10.033, 0.0], [0.0, 2.007, 0.0], [-2.007, 6.02, 1.419], [2.007, 2.007, 1.419], [-2.007, 2.007, 1.419], [-6.02, 6.02, 1.419], [-6.02, 10.033, 1.419], [-2.007, 8.027, 2.838], [2.007, 4.013, 2.838], [-2.007, 4.013, 2.838], [-6.02, 8.027, 2.838], [-10.033, 8.027, 2.838], [0.0, 4.013, 4.257], [-8.027, 8.027, 4.257], [4.013, 4.013, 4.257], [-4.013, 4.013, 4.257], [-4.013, 8.027, 4.257], [-0.179, 5.938, 5.756], [-8.212, 10.046, 5.637], [0.057, 2.029, 5.789], [-3.919, 6.071, 5.662], [-8.109, 6.019, 5.651], [-2.348, 6.716, 7.609], [-2.547, 5.046, 9.523], [-6.238, 10.312, 6.954], [-2.025, 1.752, 7.043], [-6.05, 5.942, 6.972], [-9.984, 10.013, 7.376], [0.012, 8.013, 7.475], [-6.243, 8.14, 8.154], [-8.32, 6.309, 8.828], [2.588, 3.958, 8.853], [-8.915, 8.947, 9.46], [-7.099, 10.912, 9.498], [-2.458, 2.464, 9.412], [-0.205, 4.046, 9.364], [-3.862, 7.706, 9.471], [-5.682, 5.343, 9.545], [0.365, 1.511, 10.818], [-6.305, 8.2, 10.944], [-0.877, 6.89, 10.856], [1.415, 4.616, 11.324], [-9.441, 7.312, 11.367], [-4.022, 6.021, 11.443], [-8.576, 10.404, 11.947], [-7.213, 5.123, 11.929], [-1.74, 3.776, 11.976], [-10.561, 8.441, 13.468], [-1.169, 1.075, 13.431], [0.837, 3.076, 13.452], [-7.88, 7.771, 13.477], [-5.872, 9.783, 13.494], [-5.188, 7.112, 13.498], [0.207, 5.772, 13.475], [-2.476, 6.453, 13.468], [-4.485, 4.417, 13.476], [-8.56, 10.458, 15.066], [-7.205, 5.121, 15.066], [-1.819, 3.776, 15.061], [-6.316, 8.232, 15.583], [-0.942, 6.898, 15.57], [0.373, 1.542, 15.573], [-9.446, 7.347, 16.107], [-4.072, 6.006, 16.102], [1.277, 4.668, 16.104], [-6.781, 6.694, 17.688], [-1.403, 5.362, 17.689], [-0.082, 0.017, 17.706], [-4.771, 8.697, 17.685], [-3.408, 3.35, 17.696], [-10.112, 10.047, 17.717], [-7.453, 9.37, 17.7], [-6.101, 4.018, 17.695], [-0.733, 2.691, 17.703], [-9.477, 7.389, 19.293], [-4.109, 6.039, 19.274], [1.263, 4.716, 19.308], [-7.249, 5.153, 19.794], [-1.853, 3.83, 19.829], [-8.57, 10.515, 19.845], [-6.367, 8.275, 20.322], [-0.971, 6.933, 20.312], [0.364, 1.614, 20.375]]}}], "notes_on_the_results": {"notes": ["at electron barriers under 0.28 eV the Fermi level is inside r²SCAN's own conduction band, whose electrons may hold the barrier up", "at hole barriers under 0.02 eV the Fermi level is inside r²SCAN's own valence band, whose holes may hold the barrier up", "in all of its cells the two crystals have mixed, so the interface isn't abrupt: the barrier there is that of the mixed layer found, and not of the contact's own crystal and face, and the interface energy includes the heat of that reaction, as far as this thin cell and short search let it go", "the search could add or remove atoms at the chemical potentials given, as if from a reservoir, and the interface energy includes what that gained; had the two crystals been their only source, with pure elements left over, the same cells would give 0.17 J/m², or less if those elements reacted in turn"]}, "run_times": ["structure search with the learned potential PET-MAD, 3 runs (85 to 139 atoms): 371 to 646 s each on 16 vCPUs (AMD EPYC).", "r²SCAN relaxation in our DFT code, 2 runs (85 to 139 atoms): 122 to 180 s each on 16 vCPUs (AMD EPYC).", "r²SCAN single point in our DFT code (85 atoms): 471 s on 16 vCPUs (AMD EPYC).", "r²SCAN single point in our DFT code (139 atoms): 185 s on 16 vCPUs (AMD EPYC)."]}